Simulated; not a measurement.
{"formula": "YBi3O4Cl4", "space_group": "Pmm2", "property": "electric field gradients and quadrupole couplings", "method": {"name": "r²SCAN+rVV10", "program": "dft", "known_error": "In our tests on 74 crystals, 83 quadrupole couplings of various elements lay typically 10% from the measured ones, and within 25% four times in five, though small ones can be far off."}, "notes": ["The gradients are for atoms at rest. Vzz is the tensor's principal value of largest size. A coupling is the size of eQVzz/h, for the isotope's tabulated quadrupole moment Q (Stone, IAEA, INDC(NDS)-0833, 2021, and for Bi arXiv:2503.19488). A site's number counts its element's sites in the structure's order. The gradients are calculated with harder PAW data than usual, which can change the gradients at elements other than Bi by about a tenth.", "Spin–orbit coupling is left out, which can move the gradients at and beside Bi. In our tests it moved some heavy elements' by next to nothing, and Bi's in Bi₂Se₃ by over half.", "The remaining notes are on the crystal's structure and ground state.", "Without spin–orbit coupling, a wide gap in r²SCAN+rVV10 of an oxide of Bi is typically within about 10% of the measured edge of absorption.", "With spin–orbit coupling a gap in r²SCAN+rVV10 is usually too narrow, so it needn't be nearer the real one than the gap without."], "caution": "Some of these results are doubtful; see the notes after them.", "values": {"sites": {"Y": {"Vzz_1e21_V_per_m2": 5.45, "asymmetry": 0.28}, "Bi1": {"Vzz_1e21_V_per_m2": -23.8, "asymmetry": 0.06, "Vzz_axis": "along c", "isotope": "209Bi", "quadrupole_coupling_size_MHz": 243, "highest_NQR_line_MHz": 40.5}, "Bi2": {"Vzz_1e21_V_per_m2": -18.5, "asymmetry": 0.12, "Vzz_axis": "at 39° to its shortest bond (to O)", "isotope": "209Bi", "quadrupole_coupling_size_MHz": 189, "highest_NQR_line_MHz": 31.4}, "O1": {"Vzz_1e21_V_per_m2": -4.06, "asymmetry": 0.91, "isotope": "17O", "quadrupole_coupling_size_MHz": 2.51, "highest_NQR_line_MHz": 0.674}, "O2": {"Vzz_1e21_V_per_m2": 0.95, "asymmetry": 0.73, "isotope": "17O", "quadrupole_coupling_size_MHz": 0.588, "highest_NQR_line_MHz": 0.162}, "O3": {"Vzz_1e21_V_per_m2": -3.56, "asymmetry": 0.19, "isotope": "17O", "quadrupole_coupling_size_MHz": 2.2, "highest_NQR_line_MHz": 0.656}, "Cl1": {"Vzz_1e21_V_per_m2": -1.78, "asymmetry": 0.2, "isotope": "35Cl", "quadrupole_coupling_size_MHz": 3.52, "highest_NQR_line_MHz": 1.77}, "Cl2": {"Vzz_1e21_V_per_m2": -2.12, "asymmetry": 0.32, "isotope": "35Cl", "quadrupole_coupling_size_MHz": 4.19, "highest_NQR_line_MHz": 2.13}, "Cl3": {"Vzz_1e21_V_per_m2": -4.03, "asymmetry": 0.22, "isotope": "35Cl", "quadrupole_coupling_size_MHz": 7.96, "highest_NQR_line_MHz": 4.01}}}, "structure": {"cell": {"a": 3.849, "b": 7.765, "c": 7.338}, "sites": [["Y", "1a", 0, 0, 0], ["Bi", "1b", 0, 0.5, -0.003], ["Bi", "2h", 0.5, 0.2464, 0.663], ["O", "1c", 0.5, 0, 0.8292], ["O", "1d", 0.5, 0.5, 0.8341], ["O", "2g", 0, 0.2525, 0.834], ["Cl", "1a", 0, 0, 0.4747], ["Cl", "1b", 0, 0.5, 0.4726], ["Cl", "2h", 0.5, 0.2244, 0.1757]], "relaxed_in": "r²SCAN+rVV10", "starting_structure": "a calculated one, made by putting other elements into a structure from the Materials Project or the Crystallography Open Database and relaxing it with the learned potential PET-OMat"}, "ground_state": {"method": "r²SCAN+rVV10", "program": "dft", "energy_above_hull_meV_per_atom": 1, "magnetic_order": "none"}, "notes_on_the_results": {"notes": ["By Löwdin's projections, Bi1's p orbital along the axis of Vzz holds 0.63 electrons, and the two across it 0.53 each on average; Bi2's p orbital along the axis of Vzz holds 0.59 electrons, and the two across it 0.54 each on average. These counts move charge from anions to cations, so they compare only between sites with like neighbours, and to about 0.03 electron. In our tests an imbalance of under 0.2 electron followed the gradient poorly.", "Where the asymmetry is near 1, Vzz's sign and axis say little.", "The remaining notes are on the crystal's structure and ground state.", "The crystal's strongest bonds, judged by their lengths, formed layers before its relaxation, and now form a three-dimensional network."]}, "run_times": {"this_property": ["r²SCAN+rVV10 single point with electric field gradients (12 atoms, 200 k-points, 800 eV cutoff): 1.8 min on 4 vCPUs (Intel Xeon).", "r²SCAN+rVV10 single point (12 atoms, 200 k-points): 38 s on 4 vCPUs (Intel Xeon).", "Together these used 9.8 vCPU-minutes."]}}